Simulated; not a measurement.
{"formula": "C14H20Br2O2", "space_group": "P2_1/c", "property": "electric field gradients and quadrupole couplings", "method": {"name": "r²SCAN+rVV10", "program": "dft", "known_error": "In our tests on 74 crystals, 83 quadrupole couplings of various elements lay typically 10% from the measured ones, and within 25% four times in five, though small ones can be far off."}, "notes": ["The gradients are for atoms at rest. Vzz is the tensor's principal value of largest size. A coupling is the size of eQVzz/h, for the isotope's tabulated quadrupole moment Q (Stone, IAEA, INDC(NDS)-0833, 2021). A site's number counts its element's sites in the structure's order.", "Our tests had no ²H. Where water or a CH₃, NH₃ or NH₄ group turns, a measured coupling is an average, and can be far smaller.", "The remaining notes are on the crystal's structure and ground state.", "In a crystal of molecules, the gap in r²SCAN+rVV10 was typically 35 to 45% narrower than by G₀W₀ in our tests."], "caution": "Some of these results are doubtful; see the notes after them.", "structure": {"cell": {"a": 8.304, "b": 12.442, "c": 6.967, "beta": 97.06}, "sites": [["C", "4e", 0.0266, 0.1356, 0.3028], ["C", "4e", 0.1259, 0.1106, 0.1384], ["C", "4e", 0.123, 0.5663, 0.2043], ["C", "4e", 0.2814, 0.1764, 0.1568], ["C", "4e", 0.3478, 0.5456, 0.0251], ["C", "4e", 0.4197, 0.0312, 0.6546], ["C", "4e", 0.4315, 0.5757, 0.8714], ["H", "4e", 0.0096, 0.7203, 0.2032], ["H", "4e", 0.0523, 0.1268, -0.0003], ["H", "4e", 0.1019, 0.1232, 0.4414], ["H", "4e", 0.0904, 0.0192, 0.7002], ["H", "4e", 0.1549, 0.0247, 0.1398], ["H", "4e", 0.2062, 0.582, 0.3359], ["H", "4e", 0.2545, 0.2625, 0.1534], ["H", "4e", 0.3553, 0.1603, 0.0407], ["H", "4e", 0.356, 0.1595, 0.2936], ["H", "4e", 0.3602, 0.0567, 0.7764], ["O", "4e", 0.2024, 0.5921, 0.0384], ["Br", "4e", 0.3397, 0.6813, 0.6953]], "relaxed_in": "r²SCAN+rVV10", "starting_structure": "a measured one from the Crystallography Open Database"}, "values": {"sites": {"C1": {"Vzz_1e21_V_per_m2": -0.55, "asymmetry": 0.98}, "C2": {"Vzz_1e21_V_per_m2": -0.51, "asymmetry": 0.94}, "C3": {"Vzz_1e21_V_per_m2": 4.61, "asymmetry": 0.07}, "C4": {"Vzz_1e21_V_per_m2": 0.53, "asymmetry": 0.47}, "C5": {"Vzz_1e21_V_per_m2": -2.6, "asymmetry": 0.49}, "C6": {"Vzz_1e21_V_per_m2": 1.55, "asymmetry": 0.27}, "C7": {"Vzz_1e21_V_per_m2": 2.93, "asymmetry": 0.83}, "H1": {"Vzz_1e21_V_per_m2": 2.71, "asymmetry": 0.02, "isotope": "2H", "quadrupole_coupling_size_MHz": 0.187, "highest_NQR_line_MHz": 0.142}, "H2": {"Vzz_1e21_V_per_m2": 2.72, "asymmetry": 0.02, "isotope": "2H", "quadrupole_coupling_size_MHz": 0.188, "highest_NQR_line_MHz": 0.142}, "H3": {"Vzz_1e21_V_per_m2": 2.76, "asymmetry": 0.03, "isotope": "2H", "quadrupole_coupling_size_MHz": 0.19, "highest_NQR_line_MHz": 0.144}, "H4": {"Vzz_1e21_V_per_m2": 2.61, "asymmetry": 0.08, "isotope": "2H", "quadrupole_coupling_size_MHz": 0.18, "highest_NQR_line_MHz": 0.139}, "H5": {"Vzz_1e21_V_per_m2": 2.71, "asymmetry": 0.02, "isotope": "2H", "quadrupole_coupling_size_MHz": 0.187, "highest_NQR_line_MHz": 0.141}, "H6": {"Vzz_1e21_V_per_m2": 2.59, "asymmetry": 0.07, "isotope": "2H", "quadrupole_coupling_size_MHz": 0.179, "highest_NQR_line_MHz": 0.137}, "H7": {"Vzz_1e21_V_per_m2": 2.82, "asymmetry": 0.03, "isotope": "2H", "quadrupole_coupling_size_MHz": 0.195, "highest_NQR_line_MHz": 0.148}, "H8": {"Vzz_1e21_V_per_m2": 2.83, "asymmetry": 0.03, "isotope": "2H", "quadrupole_coupling_size_MHz": 0.196, "highest_NQR_line_MHz": 0.148}, "H9": {"Vzz_1e21_V_per_m2": 2.8, "asymmetry": 0.03, "isotope": "2H", "quadrupole_coupling_size_MHz": 0.193, "highest_NQR_line_MHz": 0.146}, "H10": {"Vzz_1e21_V_per_m2": 2.92, "asymmetry": 0.09, "isotope": "2H", "quadrupole_coupling_size_MHz": 0.202, "highest_NQR_line_MHz": 0.156}, "O": {"Vzz_1e21_V_per_m2": 17.2, "asymmetry": 0.73, "isotope": "17O", "quadrupole_coupling_size_MHz": 10.6, "highest_NQR_line_MHz": 2.94}, "Br": {"Vzz_1e21_V_per_m2": 76.5, "asymmetry": 0.12, "Vzz_axis": "towards a neighbouring C", "isotope": "79Br", "quadrupole_coupling_size_MHz": 571, "highest_NQR_line_MHz": 286}}}, "ground_state": {"method": "r²SCAN+rVV10", "program": "dft", "energy_above_hull_meV_per_atom": 157, "magnetic_order": "none"}, "notes_on_the_results": {"notes": ["Among the atoms of Br, Vzz lies along 2 different directions.", "By Löwdin's projections, Br's p orbital along the axis of Vzz holds 1.18 electrons, and the two across it 1.94 each on average. These counts move charge from anions to cations, so they compare only between sites with like neighbours, and to about 0.03 electron. In our tests such counts followed large changes of a gradient, but not always those of about 10%.", "Where the asymmetry is near 1, Vzz's sign and axis say little."]}, "run_times": {"this_property": ["r²SCAN+rVV10 single point with electric field gradients (76 atoms, 60 k-points): 14 s on 16 vCPUs (AMD EPYC).", "r²SCAN+rVV10 single point (76 atoms, 60 k-points): 76 s on 16 vCPUs (Intel Xeon).", "Together these used 24 vCPU-minutes."]}}